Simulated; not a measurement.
{"formula": "Mg2VWO6", "space_group": "P1", "property": "magnetic ordering temperature, exchange couplings and magnons", "method": {"name": "r²SCAN+U (U = 1 eV on V and 3 eV on W) fit to collinear orders' energies, with a classical Monte Carlo", "program": "The DFT code and UppASD 6.0.2", "known_error": "On oxides and fluorides with a U it was mostly too low, and came within a quarter of the measured ordering temperature for 7 of 9 in our first test but only 1 of 11 in a second, where it gave 0.1 to 2 times the measured one, and it was far too high for a ferromagnetic iodide."}, "notes": ["The couplings are from the energies of collinear orders, with the relaxed crystal held. 28 runs were made, in cells of up to 20 atoms. The k-meshes have 90 to 210 points.", "The Curie–Weiss temperature is much rougher than an ordering temperature, and can have the wrong sign where couplings compete.", "A coupling's neighbours are the number of such pairs that an atom of its first site has, on average.", "With a U the couplings and magnons may still be too strong. Classical spins order too low, which can hide that in the temperature.", "The values leave out spin–orbit coupling.", "The remaining notes are on the crystal's structure and ground state.", "The gap in r²SCAN+U may be too narrow, but a U on Mo or W can also open a gap in a crystal that is really a metal.", "The magnetic orders were compared without spin–orbit coupling, which is strong on W, and can change which is lowest.", "r²SCAN+U can choose the wrong magnetic order, or give one to a crystal that really has none."], "caution": "Some of these results are doubtful; see the notes after them.", "structure": {"cell": {"a": 5.094, "b": 5.126, "c": 5.463, "alpha": 62.51, "beta": 62.38, "gamma": 60.82}, "sites": [["Mg", "1a", 0, 0, 0], ["Mg", "1a", 0.4942, 0.5106, 0.5013], ["V", "1a", 0.7064, 0.7073, 0.8776], ["W", "1a", 0.205, 0.2076, 0.3819], ["O", "1a", 0.0894, 0.8222, 0.6691], ["O", "1a", 0.3187, 0.5929, 0.1675], ["O", "1a", 0.4147, 0.1024, 0.6558], ["O", "1a", 0.5873, 0.9261, 0.171], ["O", "1a", 0.816, 0.4286, 0.6691], ["O", "1a", 0.9432, 0.3134, 0.1715]], "relaxed_in": "r²SCAN+U (U = 1 eV on V and 3 eV on W)", "starting_structure": "a calculated one from the Materials Project"}, "values": {"curie_temperature_K": 62, "mean_field_temperature_K": 101, "curie_weiss_temperature_K": 83, "model_keeps_the_order": true, "magnon_bandwidth_meV": 91, "spin_wave_stiffness_meV_Å2": 56, "exchange_stiffness_pJ_per_m": 0.64, "mean_spins_with_what_they_induce_μB": {"V": 2.0, "W": 1.0}, "chief_couplings": [{"pair": "V–W", "distance_Å": 3.74, "neighbours": 1, "J_meV": 9.2}, {"pair": "V–W", "distance_Å": 3.74, "neighbours": 1, "J_meV": 5.6}, {"pair": "V–W", "distance_Å": 3.74, "neighbours": 1, "J_meV": 5.2}, {"pair": "V–W", "distance_Å": 3.74, "neighbours": 1, "J_meV": 3.2}, {"pair": "V–W", "distance_Å": 3.78, "neighbours": 1, "J_meV": 5.5}, {"pair": "V–W", "distance_Å": 3.78, "neighbours": 1, "J_meV": 1.9}, {"pair": "V–V", "distance_Å": 5.46, "neighbours": 2, "J_meV": -0.9}, {"pair": "W–W", "distance_Å": 5.48, "neighbours": 2, "J_meV": -3.6}]}, "ground_state": {"method": "r²SCAN+U", "program": "dft", "energy_above_hull_meV_per_atom": 63, "magnetic_order": "ferromagnetic"}, "notes_on_the_results": {"notes": ["They are fitted to E = −Σ J e·e over pairs of unit vectors, so a positive J favours parallel spins. There are 16 couplings, out to 5.5 Å, which take in those of longer bonds. Of the couplings, 8 are too small to tell from none, and taken as none. The fit misses the energies by 0.45 meV per spin, where those energies span 31 meV per spin. So large a misfit could hide weak couplings that matter, so the results are rough.", "All of one atom's couplings add up to: V +28.7, W +23.3 meV.", "In the model this order is stable against every small turn, so no spiral, canting or other order lies lower.", "The magnons are from linear spin-wave theory without anisotropy. Their stiffness is the geometric mean of three principal values that run from 36 to 110 meV Å².", "With the same couplings, quantum spins that all had one S would have mean-field and Curie–Weiss temperatures (S + 1)/S times as large as these classical ones. But the model's moments differ in size, and if the real spins do too, no such factor holds.", "The remaining notes are on the crystal's structure and ground state.", "The lowest calculated mixture of competing phases rests on the fitted energy of W, with which that metal's compounds are usually off by 0.1 eV for each of its atoms, and seldom by over 0.3. Alloys and other metal-rich compounds of W are left out in r²SCAN+U, and one of them might lower the mixture."]}, "run_times": {"this_property": ["r²SCAN+U single point, 28 runs (spin-polarised): from 14 s (10 atoms, 210 k-points) to 32 s (20 atoms, 96 k-points) on 16 vCPUs (AMD EPYC), summing to 10 min.", "UppASD, classical Heisenberg Monte Carlo temperature scan with the model's ground state and spin waves (2 spins and 8 couplings per cell, supercells of some thousands of spins): 26 s on 16 vCPUs (Intel Xeon).", "Together these used 2.9 vCPU-hours."]}}